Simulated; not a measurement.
{"formula": "Cu4ZrSe4", "space_group": "I-42m", "property": "infrared spectrum", "method": {"name": "r²SCAN, from the harmonic vibrations at Γ and the Born charges", "program": "dft", "known_error": "In our tests of r²SCAN on 200 measured infrared and Raman lines of 41 crystals, half of the frequencies were within 1.6% and nine in ten within 7%, soft ones worst, but no intensity was compared with a measurement."}, "notes": ["By symmetry, the optical modes are 3A1 + B1, seen in Raman spectra alone; 4B2 + 7E, seen in both Raman and infrared spectra; and 2A2, seen in neither.", "Only a few kinds of bond are examined in naming a mode's motion, so it may also stretch others.", "The lines are at their harmonic, transverse frequencies. Stability away from Γ wasn't calculated. Intensities are areas, averaged over directions and for a mole of the formula as it's written. A relative one has the largest as 100, and is null where symmetry forbids the line. Brackets give the direction of the field that is absorbed. Only the main shares of the kinetic energy are given.", "The remaining notes are on the crystal's structure and ground state.", "r²SCAN puts Cu's and Ag's filled d levels too high, so such a compound's gap is typically 0.6 to 1.1 eV too narrow, and can close."], "structure": {"cell": {"a": 5.722, "c": 11.45}, "sites": [["Cu", "4c", 0, 0.5, 0], ["Cu", "4e", 0, 0, 0.2463], ["Zr", "2a", 0, 0, 0], ["Se", "8i", 0.2439, 0.2439, 0.3722]], "relaxed_in": "r²SCAN", "starting_structure": "a calculated one from the Alexandria database"}, "values": {"infrared_active_lines": 11, "strongest_line_cm-1": 297, "its_intensity_km_per_mol": 306, "total_intensity_km_per_mol": 580, "highest_polar_longitudinal_frequency_cm-1": 305, "lines": [{"frequency_cm-1": 65, "symmetry": "E (⊥ c)", "relative_intensity": 0, "raman_active": true, "kinetic_energy": "Cu 64%, Se 35%"}, {"frequency_cm-1": 75, "symmetry": "A2", "relative_intensity": null, "raman_active": false, "kinetic_energy": "Cu 76%, Se 24%"}, {"frequency_cm-1": 103, "symmetry": "E (⊥ c)", "relative_intensity": 3, "raman_active": true, "kinetic_energy": "Cu 83%, Se 16%"}, {"frequency_cm-1": 106, "symmetry": "B2 (∥ c)", "relative_intensity": 0, "raman_active": true, "kinetic_energy": "Cu 65%, Zr 21%"}, {"frequency_cm-1": 110, "symmetry": "E (⊥ c)", "relative_intensity": 1, "raman_active": true, "kinetic_energy": "Cu 73%, Zr 21%"}, {"frequency_cm-1": 114, "symmetry": "A1", "relative_intensity": null, "raman_active": true, "kinetic_energy": "Cu 68%, Se 32%"}, {"frequency_cm-1": 140, "symmetry": "B1", "relative_intensity": null, "raman_active": true, "kinetic_energy": "Se 100%"}, {"frequency_cm-1": 142, "symmetry": "E (⊥ c)", "relative_intensity": 4, "raman_active": true, "kinetic_energy": "Se 60%, Cu 27%"}, {"frequency_cm-1": 149, "symmetry": "B2 (∥ c)", "relative_intensity": 9, "raman_active": true, "kinetic_energy": "Se 65%, Cu 33%", "motion": "stretches Cu–Se"}, {"frequency_cm-1": 153, "symmetry": "E (⊥ c)", "relative_intensity": 0, "raman_active": true, "kinetic_energy": "Se 63%, Cu 37%", "motion": "stretches Cu–Se"}, {"frequency_cm-1": 154, "symmetry": "A2", "relative_intensity": null, "raman_active": false, "kinetic_energy": "Se 76%, Cu 24%", "motion": "stretches Cu–Se"}, {"frequency_cm-1": 159, "symmetry": "E (⊥ c)", "relative_intensity": 22, "raman_active": true, "kinetic_energy": "Cu 70%, Se 24%", "motion": "stretches Cu–Se"}, {"frequency_cm-1": 159, "symmetry": "A1", "relative_intensity": null, "raman_active": true, "kinetic_energy": "Se 74%, Cu 26%", "motion": "stretches Cu–Se"}, {"frequency_cm-1": 163, "symmetry": "B2 (∥ c)", "relative_intensity": 5, "raman_active": true, "kinetic_energy": "Cu 61%, Se 24%, Zr 16%", "motion": "stretches Cu–Se"}, {"frequency_cm-1": 251, "symmetry": "A1", "relative_intensity": null, "raman_active": true, "kinetic_energy": "Se 94%", "motion": "stretches Cu–Se"}, {"frequency_cm-1": 297, "symmetry": "E (⊥ c)", "relative_intensity": 100, "raman_active": true, "kinetic_energy": "Se 48%, Zr 47%", "motion": "stretches Zr–Se"}, {"frequency_cm-1": 298, "symmetry": "B2 (∥ c)", "relative_intensity": 44, "raman_active": true, "kinetic_energy": "Se 49%, Zr 48%", "motion": "stretches Zr–Se"}]}, "ground_state": {"method": "r²SCAN", "program": "dft", "energy_above_hull_meV_per_atom": 53, "magnetic_order": "none"}, "notes_on_the_results": {"notes": ["The Born charges, as means over directions and each element's atoms, are 0.68 for Cu, 2.34 for Zr and −1.27 for Se. A line's dipole needn't follow from the mean Born charges, since their principal values run from 0.26 to 0.98 for Cu and from −2.25 to −0.77 for Se."]}, "run_times": {"this_property": ["r²SCAN DFPT Γ-point phonons, permittivity and Born charges with their ground state (9 atoms, 75 k-points, further k-points of its own for the field's response): 43 s on 16 vCPUs (Intel Xeon)."]}}